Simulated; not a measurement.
{"formula": "Mg3CdSe4", "space_group": "P-43m", "property": "Seebeck coefficient against doping and temperature", "of": {"carriers": "holes"}, "method": {"name": "Boltzmann equation at a constant relaxation time, on HSE06's bands with spin–orbit coupling, as our own script fitted them to its levels and r²SCAN's", "program": "The DFT code and BoltzTraP2 26.3.1"}, "notes": ["BoltzTraP2 interpolated the bands from 67 k-points that symmetry leaves distinct, and misses further points near the edges by about 1 meV.", "Each mass is that of one parabolic band with as many holes and the same conductivity or Seebeck coefficient.", "While one sign of carrier conducts, the coefficient depends on how the relaxation time changes with energy, and not on its length. The second set of values has scattering in proportion to the density of states, which in doped crystals missed measurements by more, nearly always falling short, and sometimes had the wrong sign.", "Doping only moves the Fermi level in the static crystal's bands, which is crude at 10²¹ per cm³. Phonon drag and polarons are left out, and whether the crystal can be so doped or so heated isn't calculated.", "The remaining notes are on the crystal's structure and ground state.", "The gap in r²SCAN+rVV10 is typically 20 to 30% too narrow, by our tests."], "caution": "Some of these results are doubtful; see the notes after them.", "structure": {"cell": {"a": 5.97}, "sites": [["Mg", "3c", 0, 0.5, 0.5], ["Cd", "1a", 0, 0, 0], ["Se", "4e", 0.2556, 0.2556, 0.2556]], "relaxed_in": "r²SCAN+rVV10", "starting_structure": "a calculated one, made by putting other elements into a structure from the Materials Project or the Crystallography Open Database and relaxing it with the learned potential PET-OMat"}, "values": {"net_doping_per_cm3": [1e+18, 1e+19, 1e+20, 1e+21], "seebeck_coefficient_microvolt_per_K": {"300 K": [576, 379, 193, 68], "600 K": [681, 483, 290, 129], "900 K": [745, 547, 351, 173]}, "seebeck_coefficient_with_scattering_by_density_of_states_microvolt_per_K": {"300 K": [515, 319, 140, 29], "600 K": [611, 413, 221, 66], "900 K": [669, 471, 276, 103]}, "conductivity_over_relaxation_time_1e18_per_ohm_m_s": {"300 K": [0.024, 0.24, 2.3, 21], "600 K": [0.022, 0.22, 2.2, 20], "900 K": [0.02, 0.2, 2.0, 18]}, "fermi_level_below_the_valence_band_top_eV": {"300 K": [-0.11, -0.05, 0.02, 0.17], "600 K": [-0.28, -0.16, -0.03, 0.15], "900 K": [-0.47, -0.29, -0.11, 0.11]}, "conductivity_mass_in_electron_masses": {"300 K": [1.2, 1.2, 1.2, 1.4], "600 K": [1.3, 1.3, 1.3, 1.4], "900 K": [1.4, 1.4, 1.4, 1.5]}, "seebeck_mass_in_electron_masses": {"300 K": [1.9, 1.9, 2.0, 2.3], "600 K": [2.1, 2.1, 2.2, 2.5], "900 K": [2.3, 2.3, 2.4, 2.5]}, "highest_power_factor_over_relaxation_time_1e10_W_per_m_K2_s": {"300 K": 9.9, "600 K": 33, "900 K": 55}, "doping_at_that_power_factor_per_cm3": {"300 K": 3e+20, "600 K": 1e+21, "900 K": 1e+21}, "seebeck_coefficient_at_that_power_factor_microvolt_per_K": {"300 K": 114, "600 K": 129, "900 K": 173}, "gap_of_these_bands_eV": 2.9}, "ground_state": {"method": "r²SCAN+rVV10", "program": "dft", "energy_above_hull_meV_per_atom": 19, "magnetic_order": "none"}, "notes_on_the_results": {"notes": ["The bands are r²SCAN's, corrected by a fit to HSE06's own levels at 34 k-points. Near the edges the fit misses a point that is left out of it by about 1 meV, on average.", "The bands have a gap of 2.90 eV, against a gap of 2.54 eV in r²SCAN with spin–orbit coupling.", "Within 0.3 eV of their top, the valence bands have maxima at Γ (one valley, shared by 2 bands).", "The highest power factor is sought among the dopings of 10¹⁷ to 10²¹ per cm³ that give the coefficient the carriers' own sign, and leave the Fermi level within 0.5 eV of the gap. At 600 and 900 K it is still rising at one of those limits."], "on_the_method": {"known_error": "In our only tests with gaps over 1 eV in r²SCAN, on three oxides and TiCoSb, whose gaps reach 2.2 eV, it fell short of all 14 measured coefficients, typically by a third."}}, "run_times": {"this_property": ["r²SCAN single point, 2 runs (8 atoms): 6 s (54 k-points) and 11 s (256 k-points) on 4 vCPUs (AMD EPYC).", "r²SCAN single point with band energies, 2 runs (8 atoms, 54 k-points): 6 s (bands at 2 k-points) and 9 s (bands at 19 k-points) on 4 vCPUs.", "r²SCAN+SOC single point with band energies, 3 runs (8 atoms, 54 k-points): from 12 s (bands at 19 k-points) to 49 s (bands at 20 k-points) on 16 vCPUs (AMD EPYC), summing to 87 s.", "r²SCAN+SOC single point with band energies (8 atoms, 54 k-points, bands at 4 k-points): 20 s on 4 vCPUs (AMD EPYC).", "Gaussian-process model of a hybrid's correction to the bands, 3 runs: 1 s each on 4 vCPUs (AMD EPYC), summing to 3 s.", "HSE06+SOC single point with band energies, 2 runs (8 atoms, 3×3×3 k-mesh, light settings): 3.4 min (bands at 12 k-points) and 4.4 min (bands at 18 k-points) on 16 vCPUs (AMD EPYC).", "BoltzTraP2, band interpolation and Boltzmann transport (8 atoms, 20 bands, 67 irreducible k-points): 4 s on 4 vCPUs (AMD EPYC).", "BoltzTraP2, band interpolation and search for valleys (8 atoms, 20 bands, 67 irreducible k-points): 1 s on 4 vCPUs (AMD EPYC).", "Together these used 2.5 vCPU-hours."]}}